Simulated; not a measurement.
{"formula": "LaAcTh2Sb4", "space_group": "P2/m", "property": "optical response and colour of a metal", "method": {"name": "r²SCAN+rVV10", "program": "dft", "known_error": "In our tests on 21 metals, its reflectance near 633 nm missed the measured one by 4 percentage points in the median, but by 19 to 28 in copper, TiN and AuAl₂, and in an earlier test by 38 in VN."}, "notes": ["The spectrum is that of independent particles, without local fields or spin–orbit coupling. The free electrons' damping isn't calculated, but taken as 0.1 eV. The transitions between bands are smeared by 0.1 eV, and their lifetimes, which would smooth peaks and dips, are left out.", "A reflectance is a flat surface's at normal incidence, and the colour is that of its mirror reflection in daylight. They and ε are means over polarisations. The film is free-standing and has that mean ε, and the sunlight is AM1.5G. The sphere is far smaller than the wavelength, and a value for a range is a mean over photon energy.", "r²SCAN+rVV10 misplaces the f levels of La, so the transitions from or to them are unreliable.", "The lowest plasmon is taken as the first energy at which ε₁ rises through zero with an ε₂ under 2, or under 5 if that zero is sharp. The strongest peak of energy loss can lie far higher."], "values": {"unscreened_plasma_energy_of_free_electrons_eV": 3.84, "least_unscreened_plasma_energy_over_polarisations_eV": 3.78, "polarisation_of_plasmon_and_onset": "none, as they are those of the mean ε", "lowest_plasmon_eV": 1.09, "interband_onset_eV": null, "width_of_clear_window_above_plasmon_eV": 0.16, "reflectance_percent": {"450 nm": 39, "550 nm": 37, "633 nm": 33, "650 nm": 32}, "permittivity_at_633_nm": {"ε1": 11, "ε2": 6.3}, "interband_ε2": {"0.5 eV": 1.6, "0.75 eV": 0.8, "1 eV": 0.6, "1.25 eV": 1.0, "1.5 eV": 4.0, "2 eV": 6.4, "3 eV": 13, "5 eV": 9.5}, "colour_CIELAB": {"L*": 67, "a*": -2, "b*": -4, "C*": 5}, "sunlight_absorbed_by_an_opaque_piece_percent": 61, "daylight_through_a_10_nm_film_percent": 40, "width_of_hyperbolic_range_eV": 0.0, "absorption_of_a_small_sphere_in_water_um2_per_um3": {"400 to 700 nm": 9.5, "700 to 1350 nm": 10}, "mean_interband_ε2_from_800_to_2500_nm": 1.4}, "structure": {"cell": {"a": 7.933, "b": 4.58, "c": 7.978, "beta": 109.36}, "sites": [["La", "1a", 0, 0, 0], ["Ac", "1e", 0.5, 0.5, 0], ["Th", "1f", 0, 0.5, 0.5], ["Th", "1g", 0.5, 0, 0.5], ["Sb", "2m", 0.2416, 0, 0.7364], ["Sb", "2n", 0.2498, 0.5, 0.2605]], "relaxed_in": "r²SCAN+rVV10", "starting_structure": "a calculated one from the Alexandria database"}, "ground_state": {"method": "r²SCAN+rVV10", "program": "dft", "energy_above_hull_meV_per_atom": 3, "magnetic_order": "none"}, "notes_on_the_results": {"notes": ["The free electrons' plasma energy is 3.84 eV (3.9 nearly perpendicular to the ab plane, 3.8 at 6° from a and 3.8 along b). With the transitions between bands, the lowest plasmon lies at 1.09 eV, where the mean ε₁ rises through zero and ε₂, with the free electrons' part, is 1.8.", "Up to 8 eV, the mean ε₂ of the transitions between bands has local peaks of 13 at 3.1 eV and 12 at 5.4 eV. It is already over 1 at 0.3 eV, the lowest energy that is looked at, so no onset is given. But it falls under 1 higher up. Counting only energies below 5 eV, it stays there longest from 0.66 eV, and that stretch ends at 1.25 eV. It stays under 1 from the plasmon up to 1.25 eV, which is a clear window of 0.16 eV.", "At 633 nm, depending on the polarisation, the reflectance runs from 31 to 34%, a contrast of 2 points by the unrounded values.", "Between 0.5 and 5 eV, a small sphere of it in water absorbs with its most prominent peak at 0.99 eV, where its cross-section for each volume is 49 μm² per μm³ and ε is −3.7 + 2.0i for the polarisation that absorbs most. The sphere's plasmon needs ε₁ near −3.5 and a small ε₂.", "From 5.35 eV to 5.42 eV, ε₁ is negative for one polarisation and positive for another. But to count as hyperbolic it has to be larger in size than ε₂ in both, and no such range is 0.05 eV wide. Within that stretch it comes nearest at 5.39 eV, where ε is −0.67 + 12i along a and 0.52 + 12i perpendicular to the ab plane."]}, "run_times": {"this_property": ["r²SCAN+rVV10 single point with independent-particle optics (8 atoms, 240 k-points, 121 empty bands, k·p interpolation between the k-points): 55 min on 16 vCPUs (Intel Xeon)."]}}